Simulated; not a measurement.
{"formula": "K2Ag2TeO6", "space_group": "C2/m", "property": "effective masses", "method": {"name": "r²SCAN without spin–orbit coupling or phonons, as the bare bands' conductivity masses, averaged over each edge's carriers at 300 K", "program": "The DFT code and BoltzTraP2 26.3.1"}, "notes": ["A carrier's mass is the harmonic mean over directions.", "The distance to the next band is the least at one k-point, among the states within 0.1 eV of the edge.", "The masses are averaged over magnetic domains.", "The moments are held in their order, which a real crystal may have lost at 300 K. Another order, even of nearly the same energy, can halve or double a heavy mass.", "Values are capped at 50 mₑ. A heavier mass is only rough, and the interpolation's noise can make it far too light.", "The remaining notes are on the crystal's structure and ground state.", "r²SCAN can choose the wrong magnetic order, or give one to a crystal that really has none."], "caution": "Some of these results are doubtful; see the notes after them.", "values": {"electron_mass_mₑ": 8.1, "electron_masses_by_direction_mₑ": {"along b": 4.3, "along a": 7.4, "normal to the ab plane": "over 50"}, "electron_density_of_states_mass_mₑ": 12, "effective_density_of_conduction_states_at_300_K_per_cm3": 1e+21, "distance_to_the_next_conduction_band_of_its_spin_eV": 0.05, "hole_mass_mₑ": 7.0, "hole_masses_by_direction_mₑ": {"along a": 4.1, "along b": 5.4, "normal to the ab plane": "over 50"}, "hole_density_of_states_mass_mₑ": 12, "effective_density_of_valence_states_at_300_K_per_cm3": 1e+21, "distance_to_the_next_valence_band_of_its_spin_eV": 0.02}, "structure": {"cell": {"a": 6.108, "b": 9.359, "c": 6.654, "beta": 113.81}, "sites": [["K", "4g", 0, 0.1846, 0], ["Ag", "4h", 0, 0.3327, 0.5], ["Te", "2c", 0, 0, 0.5], ["O", "4i", 0.223, 0, 0.3482], ["O", "8j", 0.1865, 0.148, 0.6951]], "relaxed_in": "r²SCAN", "starting_structure": "a calculated one, made by putting other elements into a structure from the Materials Project or the Crystallography Open Database and relaxing it with the learned potential PET-OMat"}, "ground_state": {"method": "r²SCAN", "program": "dft", "energy_above_hull_meV_per_atom": 19, "magnetic_order": "antiferromagnetic"}, "notes_on_the_results": {"notes": ["Electrons: 4.32 mₑ along b, 7.42 along a and 230 normal to the ab plane, with a harmonic mean of 8.09. Their density-of-states mass, with all bands and valleys, is 11.7 mₑ. At the edge's own wavevector, the next band of its spin lies 0.12 eV higher. Among the states within 0.1 eV of the edge, that vertical distance falls to about 0.05 eV.", "Holes: 4.11 mₑ along a, 5.43 along b and 330 normal to the ab plane, with a harmonic mean of 6.96. Their density-of-states mass, with all bands and valleys, is 12.0 mₑ. At the edge's own wavevector, the next band of its spin lies 0.15 eV lower. Among the states within 0.1 eV of the edge, that vertical distance falls to about 0.02 eV.", "The gap of these bands, 0.72 eV, is well under HSE06's, 1.98, so their edges may be other states than the real ones, or have other shapes.", "The magnetic cell is twice as large as the crystal's primitive cell. That folds the bands, so the next band can be the same one, brought from another wavevector.", "The remaining notes are on the crystal's structure and ground state.", "Without a U, the gap in r²SCAN of a compound with moments on an open d shell can be several times too narrow."], "on_the_method": {"known_error": "We have no test on magnets or on bands as narrow as its electrons' and holes', whose masses depend strongly on the functional, and whose real carriers often hop as small polarons."}}, "run_times": {"this_property": ["r²SCAN single point with band energies, 6 runs (22 atoms, 120 k-points, spin-polarised): from 39 s (bands at 2 k-points) to 91 s (bands at 305 k-points) on 16 vCPUs (Intel Xeon), summing to 6.5 min.", "BoltzTraP2, band interpolation and Boltzmann transport (22 atoms, 12 bands, 611 irreducible k-points): 9 s on 4 vCPUs (Intel Xeon).", "Together these used 1.7 vCPU-hours."]}}